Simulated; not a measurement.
{"formula": "SiC", "space_group": "R3m", "property": "Raman spectrum", "method": {"name": "harmonic modes at Γ, from force constants, Born charges and Raman tensors by perturbation theory in r²SCAN, with Placzek's formula for a powder's areas at 532 nm and 300 K, off resonance", "program": "The DFT code, with our own scripts for the modes, their symmetries and their areas", "known_error": "In our tests on 40 insulators, half of 110 measured Raman lines were met within 1.4%, and nine in ten within 7%; the line of largest area was the one that is measured strongest in 8 of 10 crystals (whose spectra we took from memory), and no efficiency was set against a measured one."}, "notes": ["Strongest means of largest area. Widths aren't calculated, and a narrow line may stand taller.", "Only a few kinds of bond are examined in naming a mode's motion, so it may also stretch others.", "Stability away from Γ wasn't calculated.", "The remaining notes are on the crystal's structure and ground state.", "The gap in r²SCAN is typically 20 to 30% too narrow, by our tests."], "caution": "Some of these results are doubtful; see the notes after them.", "values": {"lines_allowed_by_symmetry": 42, "strongest_line_cm-1": 789, "strongest_line_percent_of_area": 32, "strongest_line_efficiency_1e-9_per_cm_per_sr": 49, "total_efficiency_1e-9_per_cm_per_sr": 150, "lines": [{"frequency_cm-1": 86, "symmetry": "E", "area_percent_of_strongest": "<1", "kinetic_energy_and_motion": "Si 71%, C 29%"}, {"frequency_cm-1": 86, "symmetry": "E", "area_percent_of_strongest": "<1", "kinetic_energy_and_motion": "Si 71%, C 29%"}, {"frequency_cm-1": 158, "symmetry": "E", "area_percent_of_strongest": "<1", "kinetic_energy_and_motion": "Si 72%, C 28%"}, {"frequency_cm-1": 159, "symmetry": "A1", "area_percent_of_strongest": "<1", "kinetic_energy_and_motion": "Si 71%, C 29%"}, {"frequency_cm-1": 159, "symmetry": "A1", "area_percent_of_strongest": "<1", "kinetic_energy_and_motion": "Si 71%, C 29%"}, {"frequency_cm-1": 162, "symmetry": "E", "area_percent_of_strongest": 12, "kinetic_energy_and_motion": "Si 72%, C 28%"}, {"frequency_cm-1": 215, "symmetry": "E", "area_percent_of_strongest": "<1", "kinetic_energy_and_motion": "Si 73%, C 27%"}, {"frequency_cm-1": 216, "symmetry": "E", "area_percent_of_strongest": "<1", "kinetic_energy_and_motion": "Si 73%, C 27%"}, {"frequency_cm-1": 251, "symmetry": "E", "area_percent_of_strongest": 1, "kinetic_energy_and_motion": "Si 74%, C 26%"}, {"frequency_cm-1": 253, "symmetry": "E", "area_percent_of_strongest": 4, "kinetic_energy_and_motion": "Si 74%, C 26%"}, {"frequency_cm-1": 269, "symmetry": "E", "area_percent_of_strongest": "<1", "kinetic_energy_and_motion": "Si 75%, C 25%"}, {"frequency_cm-1": 269, "symmetry": "E", "area_percent_of_strongest": "<1", "kinetic_energy_and_motion": "Si 75%, C 25%"}, {"frequency_cm-1": 307, "symmetry": "A1", "area_percent_of_strongest": "<1", "kinetic_energy_and_motion": "Si 73%, C 27%"}, {"frequency_cm-1": 310, "symmetry": "A1", "area_percent_of_strongest": "<1", "kinetic_energy_and_motion": "Si 73%, C 27%"}, {"frequency_cm-1": 438, "symmetry": "A1", "area_percent_of_strongest": "<1", "kinetic_energy_and_motion": "Si 77%, C 23%"}, {"frequency_cm-1": 440, "symmetry": "A1", "area_percent_of_strongest": "<1", "kinetic_energy_and_motion": "Si 77%, C 23%"}, {"frequency_cm-1": 542, "symmetry": "A1", "area_percent_of_strongest": 2, "kinetic_energy_and_motion": "Si 85%"}, {"frequency_cm-1": 545, "symmetry": "A1", "area_percent_of_strongest": "<1", "kinetic_energy_and_motion": "Si 85%"}, {"frequency_cm-1": 606, "symmetry": "A1", "area_percent_of_strongest": "<1", "kinetic_energy_and_motion": "Si 97%"}, {"frequency_cm-1": 607, "symmetry": "A1", "area_percent_of_strongest": "<1", "kinetic_energy_and_motion": "Si 97%"}, {"frequency_cm-1": 769, "symmetry": "E", "area_percent_of_strongest": "<1", "kinetic_energy_and_motion": "C 74%, Si 26%; stretches Si–C"}, {"frequency_cm-1": 770, "symmetry": "E", "area_percent_of_strongest": 22, "kinetic_energy_and_motion": "C 74%, Si 26%; stretches Si–C"}, {"frequency_cm-1": 772, "symmetry": "E", "area_percent_of_strongest": "<1", "kinetic_energy_and_motion": "C 74%, Si 26%; stretches Si–C"}, {"frequency_cm-1": 774, "symmetry": "E", "area_percent_of_strongest": 11, "kinetic_energy_and_motion": "C 74%, Si 26%; stretches Si–C"}, {"frequency_cm-1": 782, "symmetry": "E", "area_percent_of_strongest": 3, "kinetic_energy_and_motion": "C 73%, Si 27%; stretches Si–C"}, {"frequency_cm-1": 784, "symmetry": "E", "area_percent_of_strongest": "<1", "kinetic_energy_and_motion": "C 73%, Si 27%; stretches Si–C"}, {"frequency_cm-1": 789, "symmetry": "A1", "area_percent_of_strongest": 100, "kinetic_energy_and_motion": "C 70%, Si 30%; stretches Si–C"}, {"frequency_cm-1": 790, "symmetry": "E", "area_percent_of_strongest": 81, "kinetic_energy_and_motion": "C 72%, Si 28%; stretches Si–C"}, {"frequency_cm-1": 791, "symmetry": "E", "area_percent_of_strongest": 2, "kinetic_energy_and_motion": "C 72%, Si 28%; stretches Si–C"}, {"frequency_cm-1": 797, "symmetry": "E", "area_percent_of_strongest": 6, "kinetic_energy_and_motion": "C 71%, Si 29%; stretches Si–C"}, {"frequency_cm-1": 798, "symmetry": "E", "area_percent_of_strongest": "<1", "kinetic_energy_and_motion": "C 71%, Si 29%; stretches Si–C"}, {"frequency_cm-1": 800, "symmetry": "E", "area_percent_of_strongest": 59, "kinetic_energy_and_motion": "C 70%, Si 30%; stretches Si–C"}, {"frequency_cm-1": 850, "symmetry": "A1", "area_percent_of_strongest": "<1", "kinetic_energy_and_motion": "C 97%; stretches Si–C"}, {"frequency_cm-1": 850, "symmetry": "A1", "area_percent_of_strongest": "<1", "kinetic_energy_and_motion": "C 97%; stretches Si–C"}, {"frequency_cm-1": 880, "symmetry": "A1", "area_percent_of_strongest": "<1", "kinetic_energy_and_motion": "C 85%; stretches Si–C"}, {"frequency_cm-1": 881, "symmetry": "A1", "area_percent_of_strongest": 1, "kinetic_energy_and_motion": "C 85%; stretches Si–C"}, {"frequency_cm-1": 917, "symmetry": "A1", "area_percent_of_strongest": "<1", "kinetic_energy_and_motion": "C 77%, Si 23%; stretches Si–C"}, {"frequency_cm-1": 918, "symmetry": "A1", "area_percent_of_strongest": "<1", "kinetic_energy_and_motion": "C 77%, Si 23%; stretches Si–C"}, {"frequency_cm-1": 945, "symmetry": "A1", "area_percent_of_strongest": "<1", "kinetic_energy_and_motion": "C 73%, Si 27%; stretches Si–C"}, {"frequency_cm-1": 950, "symmetry": "A1", "area_percent_of_strongest": "<1", "kinetic_energy_and_motion": "C 73%, Si 27%; stretches Si–C"}, {"frequency_cm-1": 966, "symmetry": "A1", "area_percent_of_strongest": "<1", "kinetic_energy_and_motion": "C 71%, Si 29%; stretches Si–C"}, {"frequency_cm-1": 967, "symmetry": "A1", "area_percent_of_strongest": "<1", "kinetic_energy_and_motion": "C 71%, Si 29%; stretches Si–C"}], "optical_modes_by_where_symmetry_allows_them": {"Raman and infrared": "21A1 + 21E"}, "mean_electronic_permittivity": 6.61}, "measured": ["Measured on SiC (3C, F-43m): electronic permittivity 6.5.", "Measured on SiC (3C, F-43m): electronic permittivity 6.52 (index squared extrapolated to zero photon energy, refractive index extrapolation).", "Measured on SiC (zincblende, F-43m): electronic permittivity 6.48."], "structure": {"cell": {"a": 3.078, "c": 83.093}, "sites": [["Si", "3a", 0, 0, 0], ["Si", "3a", 0, 0, 0.0606], ["Si", "3a", 0, 0, 0.1213], ["Si", "3a", 0, 0, 0.2424], ["Si", "3a", 0, 0, 0.3031], ["Si", "3a", 0, 0, 0.4243], ["Si", "3a", 0, 0, 0.5152], ["Si", "3a", 0, 0, 0.6061], ["Si", "3a", 0, 0, 0.697], ["Si", "3a", 0, 0, 0.8182], ["Si", "3a", 0, 0, 0.8788], ["C", "3a", 0, 0, 0.0227], ["C", "3a", 0, 0, 0.0833], ["C", "3a", 0, 0, 0.144], ["C", "3a", 0, 0, 0.2652], ["C", "3a", 0, 0, 0.3258], ["C", "3a", 0, 0, 0.4471], ["C", "3a", 0, 0, 0.538], ["C", "3a", 0, 0, 0.6289], ["C", "3a", 0, 0, 0.7198], ["C", "3a", 0, 0, 0.8409], ["C", "3a", 0, 0, 0.9016]], "relaxed_in": "r²SCAN", "starting_structure": "a calculated one from the Materials Project"}, "ground_state": {"method": "r²SCAN", "program": "dft", "energy_above_hull_meV_per_atom": 0, "magnetic_order": "none"}, "notes_on_the_results": {"notes": ["The line at 790 cm⁻¹ is 81% as strong as the strongest, so a small error could make them change places.", "A spectrum might not resolve the strongest and the line at 789.8 cm⁻¹. As one line, they would have an efficiency of 89.0 × 10⁻⁹ per cm and steradian, but only vibrations that symmetry makes equal count as one line here.", "In the vibration at 789 cm⁻¹, with the largest move of an atom taken as 0.1 Å, the first-order changes of length include −0.05 to +0.14 Å for Si–C (1.88 to 1.89 Å long).", "For the three strongest lines, the sites with at least 15% of the kinetic energy are: none in the A1 line at 789 cm⁻¹; C11 (19%) and C5 (16%) in the E line at 790 cm⁻¹; none in the E line at 800 cm⁻¹. An element's sites are numbered in the structure's order.", "Polar modes are given at their transverse frequencies, with only the Raman area that is scattered within about 15 cm⁻¹ of those. Their longitudinal and oblique waves scatter at other frequencies, up to 978 cm⁻¹, and are left out of the lines, the total and the shares."]}, "run_times": {"this_property": ["r²SCAN DFPT Γ-point phonons, permittivity and Born charges with their ground state (22 atoms, 64 k-points, further k-points of its own for the field's response): 52 s on 16 vCPUs (AMD EPYC).", "r²SCAN DFPT Raman tensors and χ⁽²⁾ with their ground state (22 atoms, 25 k-points, 675-point k-mesh for the density and further k-points of its own for the field's response): 2.4 min on 16 vCPUs (AMD EPYC).", "Together these used 51 vCPU-minutes."]}}